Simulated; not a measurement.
{"formula": "NbVO4", "space_group": "P2_1/c", "property": "altermagnetism and spin splitting", "method": {"name": "r²SCAN+U (U = 1 eV on V)", "program": "dft", "known_error": "Its classing of a given order agreed with a second analysis for all 137 antiferromagnets in our tests, so it is as sure as the calculated order and structure."}, "notes": ["The remaining notes are on the crystal's structure and ground state.", "In our tests on oxides, the gap in r²SCAN with a U missed measured ones by 0.5 eV on average, and was about as often too wide as too narrow.", "r²SCAN+U can choose the wrong magnetic order, or give one to a crystal that really has none."], "caution": "The crystal's structure or ground state is in some doubt; see the notes after the results.", "structure": {"cell": {"a": 5.602, "b": 4.691, "c": 5.581, "beta": 114.42}, "sites": [["Nb", "2a", 0, 0, 0], ["V", "2d", 0.5, 0, 0.5], ["O", "4e", 0.1454, 0.203, 0.3412], ["O", "4e", 0.342, 0.6974, 0.6444]], "relaxed_in": "r²SCAN+U (U = 1 eV on V)", "starting_structure": "a calculated one from the Alexandria database"}, "values": {"is_altermagnet": false, "largest_spin_moment_within_a_sphere_μB": 1.54, "best_other_order_less_best_altermagnet_meV_per_magnetic_atom": -33}, "ground_state": {"method": "r²SCAN+U", "program": "dft", "energy_above_hull_meV_per_atom": 15, "magnetic_order": "antiferromagnetic"}, "notes_on_the_results": {"notes": ["In the calculated order, spins are parallel out to 5.58 Å, and opposed in all of the V–V pairs at 5.60 Å and in all at 5.63 Å. The real crystal's pattern can be another.", "It isn't an altermagnet, since a translation takes one spin's atoms to the other's, which makes the two spins' bands the same at every k-point. Of the orders that were searched, the best altermagnet lies 33 meV per V higher. That compares the best order of each sort on the structure and k-points of the search's rougher runs, and so leaves out what each gains by relaxing.", "The remaining notes are on the crystal's structure and ground state.", "The crystal lies 15 meV per atom above another structure of this formula, one from OQMD in space group C2/m."]}}